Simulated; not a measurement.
{"formula": "GaGeF5", "space_group": "Immm", "property": "effective masses", "method": {"name": "r²SCAN without spin–orbit coupling or phonons, as the bare bands' conductivity masses, averaged over each edge's carriers at 300 K", "program": "The DFT code and BoltzTraP2 26.3.1", "known_error": "In our tests against HSE06 with spin–orbit coupling, r²SCAN's mean masses were 8% off for the electrons of 12 semiconductors and 13% off for the holes of nine, which were mostly too light."}, "notes": ["A carrier's mass is the harmonic mean over directions.", "The distance to the next band is the least at one k-point, among the states within 0.1 eV of the edge.", "Coordinates of k are in the reciprocal axes of the conventional cell.", "The remaining notes are on the crystal's structure and ground state.", "The gap of a halide in r²SCAN is typically 25 to 35% too narrow, by our tests."], "values": {"electron_mass_mₑ": 0.82, "electron_masses_by_direction_mₑ": {"along a": 0.58, "along b": 0.7, "along c": 2.0}, "electron_density_of_states_mass_mₑ": 1.4, "effective_density_of_conduction_states_at_300_K_per_cm3": 4.1e+19, "conduction_bottom_at": "zone-boundary point k = (0, 0.5, 0.5)", "distance_to_the_next_conduction_band_eV": 1.86, "hole_mass_mₑ": 1.8, "hole_masses_by_direction_mₑ": {"along a": 0.96, "along c": 2.1, "along b": 8.7}, "hole_density_of_states_mass_mₑ": 3.7, "effective_density_of_valence_states_at_300_K_per_cm3": 1.8e+20, "valence_top_at": "zone-boundary point k = (0.5, 0.5, 0)", "distance_to_the_next_valence_band_eV": 2.29}, "structure": {"cell": {"a": 3.815, "b": 6.523, "c": 7.962}, "sites": [["Ga", "2a", 0, 0, 0], ["Ge", "2c", 0.5, 0.5, 0], ["F", "2b", 0, 0.5, 0.5], ["F", "4g", 0, 0.2915, 0], ["F", "4i", 0, 0, 0.2342]], "relaxed_in": "r²SCAN", "starting_structure": "a calculated one from the Alexandria database"}, "ground_state": {"method": "r²SCAN", "program": "dft", "energy_above_hull_meV_per_atom": 119, "magnetic_order": "none"}, "run_times": {"this_property": ["r²SCAN single point with band energies, 5 runs (7 atoms, 96 k-points): from 9 s (bands at 258 k-points) to 13 s (bands at 320 k-points) on 4 vCPUs (AMD EPYC), summing to 57 s.", "BoltzTraP2, band interpolation and Boltzmann transport (7 atoms, 2 bands, 596 irreducible k-points): 7 s on 4 vCPUs (AMD EPYC).", "Together these used 4.3 vCPU-minutes."]}}